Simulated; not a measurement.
{"property": "capture of carriers at a defect's level", "host": "monoclinic HfO₂", "formula": "HfO2", "space_group": "P2_1/c", "defect": "S on a site of O next to Ta on a site of Hf", "symbol": "S_O–Ta_Hf", "level": "(+2/+1)", "lies_on": "site 2 of O's 2 kinds (3 Hf at a mean 2.08 Å in the crystal)", "series": ["Capture at the levels of S_O–Ta_Hf in monoclinic HfO₂", "Capture at the (+2/+1) level of S_O in monoclinic HfO₂, alone and with a neighbouring defect", "Capture at the (+2/+1) level of Ta_Hf in monoclinic HfO₂, alone and with a neighbouring defect"], "method": "Every value is calculated by DFT, and not measured, in our plane-wave PAW DFT code. Each is under its method's name: the screened hybrid HSE06; DD-r²SCAN, which is r²SCAN with a share of 1/ε∞ = 0.22 of unscreened exact exchange; the middle-range hybrid HISS; or plain r²SCAN, whose gap is too narrow. The cell has 144 sites, on r²SCAN's lattice, with one mean-value k-point and smooth cutoffs centred on 510 eV (HSE06 and HISS) and 540 eV (DD-r²SCAN and r²SCAN). Each charge's start came from a search of many sites, shapes and spins in r²SCAN and HSE06, on an earlier build. HSE06 relaxed those starts. To find two states that a downhill path joins, one charge's structure is then given the other charge and relaxed. Each method relaxed both states at those spins, and followed each along the line through the minima, with closed shells kept unpolarised. Lower electronic states were searched for at both minima's structures, and not at the other points. The points take a looser SCF tolerance than the default, which moved a test's energy by under 0.2 meV. Where the carrier leaves its orbital on the defect, the difference of the two curves is extended as a straight line. Levels have Kumagai and Oba's correction (Phys. Rev. B 89, 195205), and count from that method's own band edges. The ions beyond the cell are added, as a second vibration that a point charge displaces, to the relaxation energies, Huang–Rhys factors, light, barriers and cross-sections. Cross-sections follow Alkauskas, Yan and Van de Walle (Phys. Rev. B 90, 075202), on each method's anharmonic curves. All take HSE06's electron–phonon coupling with the bands within 26 meV of the edge, uncorrected for the cell's charge, and a point charge's Sommerfeld factor at HSE06's harmonic mean mass. That analysis is by our own code. There is no spin–orbit coupling, dispersion term, vibrational entropy or narrowing of the gap by vibrations.", "lab_check": {"result": "This kind missed most of the marks that were set before it was compared with measurements. Only its levels passed. The figures are HSE06's, mostly for Si, Ge and GaN, and no gate oxide or silicon nitride was checked.", "levels": "Passed in HSE06 and DD-r²SCAN, and missed in the other two. 55 of 57 were found, and missed by 0.13 eV on average (10% of the gap), and by up to 0.67. DD-r²SCAN's missed by 0.13, HISS's by 0.18 and r²SCAN's by 0.28. Differences within a host missed by 0.14 eV, which is 90% of their mean size, though those over 0.2 eV had the right sign in 93% of pairs. The only three in oxides (Ga₂O₃ and ZnO) were all about 0.4 eV too shallow (34 to 71% of their depth). HSE06's gaps of GaN and AlN are 8% too narrow, and the other hybrids' 5 to 16% too wide. Oxides' gaps may be further off.", "relaxation_energies": "Missed. 20 were too large by 0.17 eV on average (53% of the measured mean), as an offset and not a factor, and the other hybrids' were larger still. In GaN about 0.07 eV of that comes from how the measured ones are defined. Changes within a host were good to 28%, and those over 0.1 eV had the right sign in 96% of pairs. Ten phonon energies were 37% too low, largely as they leave out the ions beyond the cell.", "light": "Missed. All 16 energies were too low, by 0.45 eV on average (17%; DD-r²SCAN's missed by 12% and HISS's by 11%) and by up to 1.3 in ZnO, though changes over 0.2 eV within a host all had the right sign. Ten widths in GaN were within 11% on average, but their order was unreliable.", "cross_sections": "Missed badly. 30 of 44 got a value. The 16 that release under three times their relaxation energy were off by a median factor of 10, and by up to 10⁵. The other 14 were off by a median factor of about 6,000, and by up to 10¹⁰ or more, nearly all too low, as were all 7 at attractive centres.", "barriers": "Missed. The cross-sections' own had a value for only 11, which missed by 0.02 eV on average, or as much as their size. Of the 16 classical barriers on the curves, 8 were under 0.1 eV, and the rest were 0.12 to 2.3 eV. So a high barrier or a small cross-section here doesn't show that the real capture is slow."}, "known_error": "A random sample, of 69 levels of 25 defects, was repeated in HSE06 in a cell about twice as large, at one k-point. In gaps over 2 eV the levels moved by 0.3% of the gap on average, the relaxation energies by 1.5% of their mean and the barriers by 5% of theirs. In narrower gaps those were 1.3%, 7% and 27%, the last mostly in a few cases. Cross-sections typically moved under twofold, but at worst by over 10⁵ (in Ge). By the later, fuller set of those repeats, about one in nine distances between the minima, and one in seven Huang–Rhys factors, moved by 10% or more. Searching 26 crossings in all coordinates changed their barriers by about 20% of their mean, and lowered 5 by over 0.1 eV. In a small cell, VASP's HSE06 repeated 172 sums of the two relaxation energies to 0.3% of their mean in the wider gaps, and to 0.5% in the narrower. In one more it ended in another electronic state, and was 55% higher. A barrier that rests on an extended curve is rough. Searching 61 defects again, with three times the random moves, found a lower state at 7 of their 183 stable charges (4%).", "definitions": "Q is the mass-weighted distance along the straight line from the higher charge's minimum (x = 0) to the lower's (x = 1). A charge's relaxation energy is its energy at the other's structure above its own minimum. Its phonon energy is from the cell's curvature along Q about that minimum, and its Huang–Rhys factor counts the phonons in its relaxation. A barrier on the curves is the least classical energy at which the two states meet, with the carrier at its band's edge. Tunnelling or a crossing off the line can make a real activation energy far lower, and a repulsive centre's field adds to it. Marcus's is (released − λ)²/4λ, for the mean relaxation energy λ, where the two are within twofold. A capture is inverted if it releases more than the final charge's relaxation energy. Light's energies are vertical ones, between the level and that band's edge. They're given where they lie in the gap and both charges keep the carrier on the defect, and don't show that it glows. A width is at half height, for a Gaussian. It takes one vibration along the line for all those in the cell, and so is narrower than they would give wherever soft and stiff ones both take part. A cross-section is for direct capture by many phonons alone, into one final structure, and is the coefficient over √(3kT/m), with the density-of-states mass. It leaves out capture through excited or hydrogen-like states, other vibrations, Auger capture and light, so a real one can be far larger. The carrier is taken to be in its band, though many oxides trap holes by themselves. A host's atom between the sites, with an empty site beside it, has sometimes just swung aside by about 1 Å, with its bonds whole. A small v is a vacancy.", "notes_with_values_in_HSE06_unless_they_name_another_method": ["In this host HSE06 traps a hole with no defect, about 0.11 eV from its band's edge. So a defect binds one only by as much as its level is deeper than that.", "Some of these results are doubtful; see the notes after them."], "band_gap_eV": {"HSE06": 5.72, "DD-r²SCAN": 6.58, "HISS": 6.58, "r²SCAN": 4.59}, "level_above_valence_band_eV": {"HSE06": 1.27, "DD-r²SCAN": 1.67, "HISS": 1.72, "r²SCAN": 0.6}, "distance_between_the_minima_u½Å": {"HSE06": 2.98, "DD-r²SCAN": 3.02, "HISS": 3.04, "r²SCAN": 2.75}, "longest_move_of_an_atom_Å": {"HSE06": 0.34, "DD-r²SCAN": 0.36, "HISS": 0.37, "r²SCAN": 0.32}, "part_of_each_relaxation_energy_from_ions_beyond_the_cell_eV": 0.28, "states": [{"charge": 2, "net_spin_μB": 1, "structure_in_HSE06": "One S lies between the sites, with 8 O at 2.30 to 2.97 Å, 1 Ta at 2.38 Å and 3 Hf at 2.47 to 2.92 Å. One Ta lies 0.30 Å from a 7-fold site of Hf, with 6 O at 1.93 to 2.18 Å and 1 S at 2.38 Å. A 3-fold site of O is empty, 1.00 Å from the S and 2.33 Å from the Ta. Those two atoms are 2.38 Å apart. Only an atom's twelve nearest neighbours are counted, and others may be as near as the last.", "relaxation_is_a_rough_one_from_an_extended_curve_in": "r²SCAN", "relaxation_energy_eV": {"HSE06": 1.08, "DD-r²SCAN": 1.12, "HISS": 1.18, "r²SCAN": 0.93}, "phonon_energy_meV": {"HSE06": 30, "DD-r²SCAN": 30, "HISS": 31, "r²SCAN": 28}, "Huang_Rhys_factor": {"HSE06": 30.0, "DD-r²SCAN": 31.0, "HISS": 32.0, "r²SCAN": 26.0}}, {"charge": 1, "net_spin_μB": 0, "structure_in_HSE06": "One S lies 0.69 Å from a 3-fold site of O, with 1 Ta at 2.32 Å, 2 Hf at 2.40 to 2.55 Å and 9 O at 2.63 to 3.00 Å. One Ta lies on a 7-fold site of Hf, with 6 O at 1.94 to 2.24 Å and 1 S at 2.32 Å. Those two atoms are 2.32 Å apart. Only an atom's twelve nearest neighbours are counted, and others may be as near as the last.", "relaxation_energy_eV": {"HSE06": 1.44, "DD-r²SCAN": 1.5, "HISS": 1.57, "r²SCAN": 1.24}, "phonon_energy_meV": {"HSE06": 34, "DD-r²SCAN": 35, "HISS": 36, "r²SCAN": 34}, "Huang_Rhys_factor": {"HSE06": 37.0, "DD-r²SCAN": 38.0, "HISS": 39.0, "r²SCAN": 32.0}}], "electron_capture": {"reaction": "S_O–Ta_Hf(+2) + e⁻ → S_O–Ta_Hf(+1)", "centre": "attractive", "energy_released_eV": {"HSE06": 4.45, "DD-r²SCAN": 4.91, "HISS": 4.85, "r²SCAN": 3.99}, "Marcus's_barrier_eV": {"HSE06": 2.02, "DD-r²SCAN": 2.47, "HISS": 2.19, "r²SCAN": 1.95}, "emitted_light_eV": {"HSE06": 3.01, "DD-r²SCAN": 3.41, "HISS": 3.28, "r²SCAN": 2.75}, "its_width_at_0_K_eV": {"HSE06": 0.6, "DD-r²SCAN": 0.61, "HISS": 0.63, "r²SCAN": 0.57}, "absorbed_light_that_frees_the_carrier_eV": {"HSE06": 5.52, "DD-r²SCAN": 6.03, "HISS": 6.04}, "doubts_on_the_cross_section": "In HSE06 the capture releases over three times its relaxation energy, where one vibration gives far too little, and other routes usually take over. An attractive centre often captures much faster through its hydrogen-like states.", "direct_multiphonon_cross_section_at_300_K_cm²": {"HSE06": "under 1e-24", "DD-r²SCAN": "under 1e-24", "HISS": "under 1e-24", "r²SCAN": "under 1e-24"}, "in_HSE06": {"coupling_eV_per_u½Å": 0.018, "coupling_taken_at": "S_O–Ta_Hf(+1)", "Sommerfeld_factor_at_300_K": 21.0}}, "hole_capture": {"reaction": "S_O–Ta_Hf(+1) + h⁺ → S_O–Ta_Hf(+2)", "centre": "repulsive", "energy_released_eV": {"HSE06": 1.27, "DD-r²SCAN": 1.67, "HISS": 1.72, "r²SCAN": 0.6}, "barrier_rests_on_an_extended_curve_in": "HSE06, DD-r²SCAN, HISS and r²SCAN", "barrier_on_the_curves_eV": {"HSE06": 0.01, "r²SCAN": 0.04}, "Marcus's_barrier_eV": {"HSE06": 0.0, "DD-r²SCAN": 0.03, "HISS": 0.02, "r²SCAN": 0.05}, "emitted_light_eV": {"HSE06": 0.2, "DD-r²SCAN": 0.55, "HISS": 0.54}, "absorbed_light_that_frees_the_carrier_eV": {"HSE06": 2.71, "DD-r²SCAN": 3.17, "HISS": 3.29, "r²SCAN": 1.84}, "direct_multiphonon_cross_section_at_300_K_cm²": {"HSE06": 1.2e-17, "DD-r²SCAN": 1.5e-18, "HISS": 1.8e-18, "r²SCAN": 4e-18}, "its_range_among_the_hybrids_in_decades": 0.9, "in_HSE06": {"coupling_eV_per_u½Å": 0.018, "coupling_taken_at": "S_O–Ta_Hf(+2)", "Sommerfeld_factor_at_300_K": 0.0014, "coefficient_at_300_K_cm³_per_s": 8.2e-11, "cross_section_cm²": {"150 K": 1.7e-18, "450 K": 3e-17}, "its_activation_energy_near_300_K_eV": 0.06}}, "agreement_between_methods": {"the_level_lies": {"in the gap's lower half": "HSE06, DD-r²SCAN, HISS and r²SCAN"}, "the_lower_barrier_on_the_curves_is": {"the hole's": "HSE06, DD-r²SCAN, HISS and r²SCAN"}, "the_electron's_capture_is": {"inverted": "HSE06, DD-r²SCAN, HISS and r²SCAN"}, "the_hole's_capture_is": {"inverted": "HSE06, DD-r²SCAN and HISS", "not inverted": "r²SCAN"}, "range_of_λ_among_the_hybrids_as_percent_of_its_mean": 9}, "atoms_in_HSE06": {"orbital_that_takes_the_carrier": "By Löwdin's projections at x = 0.5 and one k-point, which can make like atoms differ, it has 49% on S1 (mostly p) and 19% on O6 (mostly p), and 2% on the half of the atoms that is furthest from the defect.", "bonds_and_near_distances_that_change_most_Å_from_+2_to_+1": ["S1–O6 2.30 → 2.69", "Hf1–S1 2.916 → 2.550", "Hf3–S1 2.779 → 3.049", "Hf5–S1 3.466 → 3.609", "O10–Hf6 2.285 → 2.178", "Hf4–O5 2.371 → 2.283", "O5–Ta1 2.160 → 2.238"], "columns": "atom | place at x = 0, in Å from the defect's middle | move to x = 1, in Å | moments at x = 0 and 1, in μB | Bader charges likewise", "nearest_atoms": ["S1 | 0.26 0.83 0.34 | 0.02 -0.04 -0.34 | 0.47 0.00 | -0.71 -1.10", "Ta1 | -0.81 -1.29 0.21 | 0.01 0.03 0.03 | 0.02 0.00 | 2.98 2.97", "O1 | 0.96 -2.06 0.35 | -0.01 -0.04 0.06 | 0.00 0.00 | -1.30 -1.31", "O2 | -1.31 -2.57 -1.20 | 0.02 0.01 0.02 | 0.00 0.00 | -1.36 -1.36", "O4 | -2.25 -0.05 1.12 | 0.00 0.00 0.00 | 0.00 0.00 | -1.38 -1.38", "O5 | -1.59 -0.12 -1.42 | -0.13 0.00 -0.02 | 0.01 0.00 | -1.39 -1.38", "O6 | 0.00 -0.60 2.12 | -0.08 -0.09 0.10 | 0.28 0.00 | -1.20 -1.34", "Hf1 | -0.21 1.16 -2.52 | 0.02 -0.01 0.04 | 0.04 0.00 | 2.74 2.71", "Hf2 | 2.52 1.63 -0.26 | -0.01 0.01 0.00 | 0.02 0.00 | 2.69 2.68", "O7 | 1.54 2.12 -2.10 | 0.04 0.03 -0.06 | 0.02 0.00 | -1.36 -1.36", "O8 | 1.26 3.22 0.36 | 0.01 0.02 0.00 | 0.01 0.00 | -1.34 -1.35", "O9 | 0.96 -0.40 -3.08 | 0.01 0.00 -0.02 | 0.00 0.00 | -1.36 -1.36", "Hf3 | -1.06 1.13 2.76 | 0.03 -0.06 -0.03 | 0.00 0.00 | 2.77 2.77", "O10 | -1.25 2.63 -1.25 | -0.07 0.08 -0.05 | 0.04 0.00 | -1.40 -1.41", "Hf4 | -2.85 1.53 -0.26 | 0.02 -0.01 -0.03 | 0.00 0.00 | 2.77 2.78", "Hf5 | 1.86 -1.50 2.35 | -0.06 0.01 0.01 | 0.01 0.00 | 2.78 2.78", "Hf6 | -2.42 3.70 -2.89 | 0.00 0.00 0.00 | 0.00 0.00 | 2.78 2.78"]}, "curves_in_HSE06": {"columns": "x | Q in u½Å | the cell's energy in eV above its own minimum, of S_O–Ta_Hf(+2) | of S_O–Ta_Hf(+1). Brackets mark a point that the curve leaves out, as one charge's electrons are changing their state there or before it, and a dash one that wasn't obtained.", "points": ["-1.50 | -4.47 | 2.573 | (6.808)", "-1.13 | -3.35 | 1.410 | 5.120", "-0.76 | -2.28 | 0.621 | 3.577", "-0.40 | -1.19 | 0.160 | 2.254", "0.00 | 0.00 | 0.000 | 1.151", "0.25 | 0.74 | 0.056 | 0.652", "0.50 | 1.49 | 0.214 | 0.294", "0.75 | 2.23 | 0.464 | 0.075", "1.00 | 2.98 | 0.794 | 0.000", "1.34 | 4.00 | (1.340) | 0.154", "1.67 | 4.97 | – | 0.627", "1.98 | 5.88 | – | 1.436", "2.27 | 6.75 | – | 2.644"]}, "host_crystal": {"primitive_cell_Å": ["5.1136 0.0000 -0.0068", "0.0000 5.1816 0.0000", "-0.8647 0.0000 5.2237"], "supercell_matrix": [[-1, 2, -1], [1, 2, 1], [2, -1, -1]], "nearest_image_Å": 12.4, "means_over_directions_in_r²SCAN": {"optical_permittivity": 4.55, "static_permittivity": 17.6, "mean_longitudinal_optical_phonon_meV": 83}, "masses_of_one_band_and_valley_in_HSE06": {"electron": {"density_of_states": 1.6, "harmonic_mean": 1.3}, "hole": {"density_of_states": 3.1, "harmonic_mean": 2.7}}}, "notes_on_the_results": {"notes_with_values_in_HSE06_unless_they_name_another_method": ["S_O–Ta_Hf(+2) is never the lowest charge (a negative U), by at least 0.48 eV: +3 and +1 are equal at 1.75 eV from the valence band's edge.", "In the search for starts this pair at +2 lay above its separated parts at every Fermi level, so there it isn't bound, and would last only while they can't move."]}, "run_times": ["HSE06 relaxation and search for lower electronic states in our DFT code, 3 runs (144 atoms): 31 to 33 s each on one H100.", "HSE06 in our DFT code: both charges' relaxations, the points of both curves, and the searches for lower electronic states (144 atoms): 284 s on one H100.", "HSE06 relaxation of the perfect supercell, and band edges in the primitive cell, in our DFT code (144 atoms): 19 s on one H200.", "HSE06 electron–phonon couplings with the band edges in our DFT code (144 atoms): 165 s on one H100.", "DD-r²SCAN in our DFT code: both charges' relaxations, the points of both curves, and the searches for lower electronic states (144 atoms): 294 s on one H100.", "DD-r²SCAN relaxation of the perfect supercell, and band edges in the primitive cell, in our DFT code (144 atoms): 17 s on one H200.", "HISS in our DFT code: both charges' relaxations, the points of both curves, and the searches for lower electronic states (144 atoms): 354 s on one H100.", "HISS relaxation of the perfect supercell, and band edges in the primitive cell, in our DFT code (144 atoms): 49 s on one H200.", "r²SCAN in our DFT code: both charges' relaxations, the points of both curves, and the searches for lower electronic states (144 atoms): 1,293 s on 32 vCPUs (Intel Xeon 6975P-C).", "r²SCAN relaxation of the perfect supercell, and band edges in the primitive cell, in our DFT code (144 atoms): 20 s on 32 vCPUs (AMD EPYC)."]}